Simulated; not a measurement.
{"formula": "CoPt3", "space_group": "Imm2", "property": "magnetic ground state among collinear orders", "method": {"name": "r²SCAN", "program": "dft", "known_error": "On metals of V to Ni other than oxides and halides in our tests, it told rightly whether a magnet has a net moment or is an antiferromagnet in 82 of 96, made strong magnets' net moments 14% too large on average, and gave moments to 13 of 22 that have no magnetic order. Its competing phases and elements may have used any of our builds. Put on one zero, their energies agreed within 0.13 meV per atom in nine of ten, but about one magnetic run in fifty ended in another state."}, "notes": ["The moments are spins alone, and a site's is that within a sphere whose radius is about 0.4 of its atom's shortest bond.", "A label such as Pt1 counts that element's sites, in the structure's order.", "The values with spin–orbit coupling rest on a further run, with no atom moved and the spins started along c. All the others leave it out.", "Moments that are too large can reverse the polarisation's sign, as they do in iron.", "r²SCAN puts the magnetic metals Cr, Fe and Co too low in energy beside many of their compounds, so one that has been made can seem unstable, most of all where that element is among its competing phases.", "In our tests r²SCAN made most magnetic metals' net moments too large, a few by over half. A weak moment can be several times too large, and even a large one may not be real."], "caution": "Some of these results are doubtful; see the notes after them.", "structure": {"cell": {"a": 2.733, "b": 9.008, "c": 4.737}, "sites": [["Co", "2a", 0, 0, 0], ["Pt", "2b", 0, 0.5, 0.0134], ["Pt", "4d", 0, 0.2585, 0.6649]], "relaxed_in": "r²SCAN", "starting_structure": "a calculated one from the Alexandria database"}, "values": {"magnetic_order": "ferromagnetic", "kind_of_order_is_decided_in_this_method": false, "net_moment_μB_per_formula_unit": 3.36, "magnetisation_T": 0.67, "site_moments_μB": {"Co": 2.3, "Pt1": 0.4, "Pt2": 0.39}, "spin_polarisation_at_fermi_level_percent": -42, "with_spin_orbit": {"sizes_of_spin_moments_μB": {"Co": 2.28, "Pt": 0.33}, "net_spin_moment_μB_per_formula_unit": 3.14}, "without_it_on_the_same_k_points": {"sizes_of_spin_moments_μB": {"Co": 2.3, "Pt": 0.37}, "net_spin_moment_μB_per_formula_unit": 3.27}, "list_of_orders_from_another_structure_or_filling": [{"order": "spins opposed in none of the Co–Co pairs at 2.74 Å, all at 4.73 Å and half at 5.24 Å", "energy_meV_per_magnetic_atom": -22}, {"order": "parallel spins", "energy_meV_per_magnetic_atom": 0}, {"order": "spins opposed in half of the Co–Co pairs at 2.74 Å, none at 4.73 Å and 1/4 at 5.24 Å", "energy_meV_per_magnetic_atom": 14.1}, {"order": "spins opposed in all of the Co–Co pairs at 2.74 Å, none at 4.73 Å and half at 5.24 Å", "energy_meV_per_magnetic_atom": 15.5}]}, "measured": ["Measured on CoPt3 (Cu3Au type, Pm-3m): ordered moment 1.64 μB (for Co, atomically ordered).", "Measured on CoPt3 (L1_2 ordered, Pm-3m): ordered moment 1.64 μB (for Co, bulk, chemically ordered, polarized neutron scattering).", "Measured on CoPt3 (Pm-3m): saturation magnetisation 0.377 T.", "Measured on Co0.25Pt0.75 (Pm-3m): saturation moment per atom 0.7 μB."], "ground_state": {"method": "r²SCAN", "program": "dft", "energy_above_hull_meV_per_atom": 95}, "notes_on_the_results": {"notes": ["Opposed spins lay about as low or lower in the rougher runs, and that order may not have been relaxed in the structure by which parallel spins then gained, so the kind of order isn't decided.", "By their coarse meshes of k-points, the list's energies can be several meV off.", "The polarisation is averaged over about 0.1 eV, and is negative since it favours the minority spin.", "The crystal lies 95 meV per atom above another structure of this formula, a measured one (COD 1524398) in space group Pm-3m.", "This is the lowest state found from ten collinear starts. The list's distances and energies, per Co, are from rougher runs with fewer k-points, on the structure to which parallel spins first relaxed. With the two compared states relaxed and with the full k-points, the best other state lies 13.4 meV per Co higher. The list leaves out further states, from +25 up.", "Parallel spins gain 49 meV per Co by a distortion that changes the crystal's symmetry, to which an opposed order led, and the comparison allows for that.", "The list is from before parallel spins gained 49 meV per Co, so its differences hold much of that gain, and aren't couplings of the spins."]}}